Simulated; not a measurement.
{"formula": "CuTe", "space_group": "C2/m", "property": "orbital make-up of the electronic states", "method": {"name": "r²SCAN, with Löwdin's projections of the states", "program": "our DFT code", "known_error": "In our tests on 61 crystals, our DFT code and VASP agreed within 0.05 eV on a centre and 1 point on a share nine times in ten, but another choice of orbitals often changes a share by 10 to 60% of itself, and typically moves a centre by 0.1 eV, or by 0.3 for an early metal's d and 0.7 for a metal's p."}, "notes": ["Our DFT code projects the states on free atoms' orbitals, made orthogonal by Löwdin's method, and our own script averages over energy, so counts and shares are approximate.", "A shell's centre is the mean energy of the middle 80% of its filled states, over all its element's atoms, and its marks are the means around their 10% and 90% points. Its count includes its share of the bonds, so a formally empty shell has one too.", "Energies are from the Fermi level, and states are counted down to −12 eV, or −17 for Te 5s and Te 5p. A shell may have gaps between its marks, so its centre is a mean and needn't be a level. Weight in a distant band can pull a mark far out, and the centre too.", "Densities of states are of both spins, and are converged to about 5%, except beside narrow peaks and in dips. Those at the Fermi level are averaged over about 0.1 eV, so beside a steep edge they take in its tail.", "The rest of the states lies in shells that aren't named, such as most elements' outer s, or in no orbital, as between the atoms. Most metals' empty p shells aren't projected on, so their neighbours' counts and shares take in part of that weight.", "These states are calculated without spin–orbit coupling, which would split Te 5p."], "structure": {"cell": {"a": 5.089, "b": 6.539, "c": 5.79, "beta": 104.41}, "sites": [["Cu", "4g", 0, 0.1986, 0], ["Te", "4i", 0.2457, 0, 0.7284]], "relaxed_in": "r²SCAN", "starting_structure": "a calculated one from the Alexandria database"}, "values": {"filled_shells": {"Cu 3d": {"electrons_per_atom": 9.7, "centre_eV": -2.85, "lower_mark_eV": -4.1, "upper_mark_eV": -1.6}, "Te 5s": {"electrons_per_atom": 1.9, "centre_eV": -11.5, "lower_mark_eV": -12.6, "upper_mark_eV": -6.5}, "Te 5p": {"electrons_per_atom": 4.4, "centre_eV": -3.17, "lower_mark_eV": -5.5, "upper_mark_eV": -0.6}}, "states_at_the_fermi_level_per_eV_per_atom": 0.52, "mean_states_per_eV_per_atom_in_ranges_from_the_fermi_level": {"−1.5 to 0 eV": 0.71, "−0.3 to 0 eV": 0.51, "0 to 0.3 eV": 0.51, "0 to 1.5 eV": 0.25}, "shares_at_the_fermi_level_percent": {"Te 5p": 68, "Cu 3d": 26, "Te 5s": 1, "the rest": 5}, "states_at_the_fermi_level_per_eV_per_atom_of_its_element": {"Cu 3d": 0.27, "Te 5s": 0.014, "Te 5p": 0.71}}, "ground_state": {"method": "r²SCAN", "program": "our DFT code", "energy_above_hull_meV_per_atom": 17, "magnetic_order": "none"}, "notes_on_the_results": {"notes": ["Within 1.5 eV of the Fermi level the density of states, per eV and atom and averaged over about 0.1 eV, is highest (1.01) at −1.20 eV. Within 1.5 eV of the Fermi level it is lowest (0.15) at the upper end of that range.", "The remaining notes are on the crystal's structure and ground state.", "The crystal lies 17 meV per atom above another structure of this formula, one from our own calculations in space group C2/m too but with its atoms arranged differently."]}, "run_times": {"this_property": ["Our DFT code, r²SCAN single point with density of states (4 atoms, 567 k-points, 3,468-point k-mesh for the density of states): 18 s on 16 vCPUs (AMD EPYC)."]}}